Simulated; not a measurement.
{"film": "TiSi2", "face": "C49-TiSi₂(021)", "precursor": "Ti(CH3)Cl3", "co_reactants": ["SiCl4", "H2"], "about": "A calculated cycle of thermal atomic layer deposition (ALD), in growth on one face of the film itself, so it says nothing of nucleation on another material. Its values are calculated, and use a measurement only where they say so. The precursor and the process may never have been tried, and volatility wasn't calculated. * marks an adsorbed species, (g) a gas and (s) a solid. Formulas show which atoms are joined, and no multiple bonds.", "caveat": "In rev-vdW-DF2's tests of this slab with Cl, CO and an adatom, a finer k-mesh than the energies' moved an energy of adsorption by up to 0.010 eV (0.7%), a wider cell (where the site was the same) by 0.01 eV (0.8%), and more held layers by 0.04 eV (3.3%), where the percentages are of those energies' mean size. By rev-vdW-DF2's static energies this ending would take up more Si even at the film's Si-poor limit, so a lone fragment here binds to a face that would probably be partly covered. The solid TiSi2 of a cycle's reactions is the usual form, against which this one's static energy is -0.015 eV an atom in rev-vdW-DF2. The film is taken to be this form of the crystal, though it may grow in another, or be amorphous.", "series": ["Thermal ALD on C49-TiSi₂(021) with SiCl4 and then H2, in which the metal's precursor changes", "Thermal ALD on C49-TiSi₂(021) from Ti(CH3)Cl3, in which the co-reactant changes", "Thermal ALD from Ti(CH3)Cl3 and SiCl4 and then H2, in which the film or its face changes"], "conditions": "Ti(CH3)Cl3 at 10 Pa for 2 s, then SiCl4 at 100 Pa for 10 s, then H2 at 100 Pa for 10 s, each followed by 5 s in vacuum.", "method": {"slab": "The slab was cut from the crystal at rev-vdW-DF2's lattice (a = 3.537, b = 13.585, c = 3.572 Å), and is 8.6 Å thick, with its lowest 56% of atoms held and Si outermost. In rev-vdW-DF2 it had the lowest surface energy, by only 0.1%, of 34 endings of 9 low-index faces that aren't polar, each in its smallest cell, at chemical potentials midway between those of the film's equilibria with its two neighbouring solids.", "dft": "Plane-wave PAW DFT in our DFT code. Each adsorbed fragment and each step was calculated alone on a slab about 11 to 14 Å wide. Learned potentials proposed poses and paths, and rev-vdW-DF2 gave the structures and the adsorbates' harmonic vibrations. r²SCAN+rVV10, optB88-vdW and RPBE are single points on those. optB88-vdW is close kin to rev-vdW-DF2, so their agreement shows little. RPBE has no dispersion, and can leave a molecule unbound on those structures, which acts as a false barrier to its landing, so its kinetics means little for bulky precursors.", "network": "The steps were listed by rule: the loss of each ligand, the scissions of small fragments, chosen transfers of H and of ligands, and the ways to volatile products. A step outside that list may be faster. A metal complex or silane that any of our cycles doses is taken only in the pose in which it lands, even where a step makes it on the face. Some have a form that is lower by 0.2 to about 2 eV, so such a step can be far too slow. No step here joins C* to C2*, which can matter. ", "rates": "Harmonic transition-state theory, on the adsorbates' own modes less a saddle's lowest, with those under 50 cm⁻¹ raised to that, and ideal gases with their full entropy. There's no tunnelling, and equivalent paths count once. Diffusion and a molecule's landing in its adsorbed state are assumed to have no barrier. An atom joins or leaves a solid, with no barrier, as a bare adatom. On a flat face a lone one usually lies well above the solid, so the last ligand may leave more easily at a real step or island. A metal atom can also do so with one of the face's O, as at a kink, and in a further run with one halogen. Either can give etching, which may or may not be real. Where DFT's layers of a compound film's own elements, or of Al or Zn, gather into islands, atoms also pass straight between those and the solids, which can speed etching as well as growth, though a step's values are a lone adatom's. Other atoms first have to leave theirs.", "simulation": "Our own mean-field rate equations, with 15 sites a nm² and nothing fitted to measurements, ran from the clean face for up to 100 cycles. Residues can go on building up for thousands, so even a growth that isn't marked as still changing may later fall, or stop. By-products never return, one with a metal, Si or B but no C or H leaves no faster than its vapour pressure in that functional allows (where it isn't also a reactant, and the calculated solids and 100 Pa of O2 can make it up; RPBE's is often many powers of ten above the others', and can give false etching), and the face keeps its structure. In a cycle, residues stay on top and block the face, and a solid that their chemical potentials favour is only noted. The precursor was also run by itself, on the steps that all its cycles on this face share, and once more with its metal's carbides, nitrides, oxides and phosphides free to grow and one atomic layer of the film within reach. Any carbon of its own can also become graphite, with no barrier, in a third such run, and in no other. In those three its own O, and its N except on a nitride, are crowded as its other fragments are. No other solid has a surface of its own, so the model can miss the growth of an oxide that ends a real window. The cycles ended sooner only where they repeated exactly, or were very slow to integrate. Any others are marked as still changing if their deposit varied by over 5% plus 0.005 atoms a nm² in the last 30, unless they swing. A swing's mean can depend on the time steps. The metal and each calculated compound of the film's two elements can grow, with no barrier to nucleation or to mixing, though a bare metal atom reaches a compound only through its pure solid, and one atomic layer of the earlier film can react in each cycle, or in the whole of a reactant's run by itself. Many windows rest on that depth. Si or B that nothing takes up stays adsorbed, so its dose limits itself by assumption. Bare foreign adatoms that are under 1e-20 a site name no solid, unless the face also holds islands of them, or bare carbon chains.", "crowding": "A fragment's binding weakens as in DFT's layers of it, or of one with the same two or more atoms other than H, and steeply beyond the densest, which a small cell can make too sharp for a large ligand. Any other, and NH3, is raised by the layer's spreading pressure times its van der Waals footprint, and if it's volatile by at most its binding. Any attraction in DFT's layers is left out, unless single atoms gather into islands. A gas with a calculated vapour pressure counts as volatile above 1e-4 Pa, a sharp switch that can itself start or stop the growth. Only this cycle's own layers lend their curves, so another cycle on this face may crowd the same fragment differently. A molecule that may lie on top of the layer takes almost no room, so one that evaporates slowly can pile up past a layer. A metal complex's saddle is raised as its reactants are, and any other by the mean of its two sides. There are no hydrogen bonds between unlike species, so NH3 and H2O are hindered too much. In 5678 of our rev-vdW-DF2 calculations of a fragment or a saddle in a layer of another, made after this rule was chosen, the mean rise was 0.52 eV, and 0.80 eV by this rule, whose mean error was 0.50 eV (77% of the rises' mean size). 40% of those layers were of O, CO, Cl or F, and 75% on pure metals. A full layer can jam, since a step's products need their whole size in it, which can give a false lack of growth. Growth can be very sensitive to those sizes: making one residue 7% smaller cut one cycle's a hundredfold, and giving fragments that differ only in H their own sizes, in place of one, moved some onsets by over 200 K, in several functionals alike. The model also assumes that H crowds only H, that bare metal atoms crowd only each other, that a co-reactant's own O, N, halogen, Si, B, Al or Zn species crowd only each other (but for O beside a halide or oxide precursor), and that all the rest crowd each other. In DFT's layers those groups do crowd each other. The assumption stands in for a real layer's defects and for reactions on top of it, so the groups' amounts can add up to more than a real face holds. One further run has a single group."}, "checks_against_measurements": ["This model missed our pass mark against published processes (70% of each outcome right, and temperatures within 50 K, better than guessing their median and 75% in order). So did an earlier version, whose cases guided its changes. It ran at its own doses, on flat faces, and is fitted to no case, but wasn't built blind to any. Growth counted, self-limited or not, at any temperature that the paper tried, unless one foreign solid stayed favoured. The figures are rev-vdW-DF2's. Its new cases are too few for a pass. Of 6 processes that grew the metal, it grew it in 3, but all of those are just old cases with one more dose. In 6 that grew an oxide or a nitride, it grew no metal, but nothing else either. For 7 precursors, its temperatures of decomposition were a mean 219 K from the published ones (42% of the absolute temperature; +162 K with its sign), or 120 K (23%; +40 K) if their carbon can become graphite, against 85 K for guessing their median. Many of the published ones are only upper bounds, and one is disputed. On the old cases, which are no test of the changes, it grew the metal in 19 of the 24 that did (RPBE in 4, and rev-vdW-DF2 in 2 if every adsorbate crowds every other), and wrongly in 3 of the 11 that didn't. It was off by 78 K (16%; +58 K) in 18 lowest reported temperatures of growth, against 47 K for guessing, and by 267 K (50%; +255 K) in 8 of decomposition, or 126 K (24%; +37 K) with graphite, against 86 K. Temperatures outside 50 to 650 °C count as those ends, and without graphite 9 of the 15 precursors didn't decompose below 650 °C. Most of the processes that grew the metal burn the ligands of Ru, Rh or Ir, and none confirms the model's growth from a chloride, or of a silicide or an aluminide.", "The model also missed our pass mark on published processes for Co, Cu, Ni, Pt, W and four nitrides, with no silicide or aluminide among them. They were listed beforehand, but the model was then changed after runs on closely related cycles, and a few weren't calculated. In rev-vdW-DF2 it grew the metal in 13 of 15 that did (7 if every adsorbate crowds every other, and 4 in RPBE), though two of those were only a Cu precursor's own decomposition. The count stayed at 13 until more of nitrogen's steps were added, which made it 14, but that came after these results had been seen, so the gain is no test. It grew the metal in just 2 of 12 more that had been set aside as poorer tests. It grew a conducting nitride in 2 of 10 that did, and only from 450 °C. Of 28 that gave an oxide, another nitride or nothing, it wrongly grew the conductor in 11 (4 with that crowding), and nothing in 14. With O₂ or O₃ as the only co-reactant, all 12 processes of Co, Cu, Ni and W really gave oxides, but it gave the metal in 7. It was off by a mean 122 K (23% of the absolute temperature; +89 K with its sign) in 11 lowest reported temperatures of growth, most of all on the nitrides, against 79 K for guessing their median. In 11 temperatures of decomposition, many only bounds and none on Cu or Ni, it was off by 264 K (51%; +264 K), or 135 K (26%; +84 K) with graphite, against 66 K. Those figures count as 650 °C the 2 that didn't grow below that, and the 7 that didn't decompose (1 with graphite).", "Against the tabulated enthalpies of 26 whole reactions of 12 precursors (halides, carbonyls and RuO₄), for each molecule of precursor, the mean absolute error was 1.57 eV (47% of the mean size) in rev-vdW-DF2, 1.59 (47%) in r²SCAN+rVV10, 1.94 (57%) in optB88-vdW and 1.76 (52%) in RPBE. Every one was too far uphill in every method, so the methods' spread doesn't show this error. VASP repeated three of them in all but RPBE, and was a further 0.05 to 0.36 eV uphill (2% to 13% of the error). In rev-vdW-DF2, 93 differences between them of over 0.3 eV (5.1 on average) were 15% off, and 95% had the right sign. So rev-vdW-DF2 missed our pass mark (0.5 eV and 15%). For 3 that burn two precursors' ligands, the mean absolute error was 5.53 eV (8.9% of the mean size) in rev-vdW-DF2, 4.46 (7.1%) in r²SCAN+rVV10, 5.67 (9.1%) in optB88-vdW and 4.88 (7.8%) in RPBE. So rev-vdW-DF2 missed our pass mark (the same).", "Against 15 barriers of small molecules on Ru, Rh, Ir and NiAl, derived from measurements (three are those of functionals that match molecular beams, one of them RPBE), the mean absolute error was 0.41 eV (46% of the mean size) in rev-vdW-DF2, 0.50 (55%) in r²SCAN+rVV10, 0.35 (39%) in optB88-vdW and 0.16 (18%) in RPBE. On average rev-vdW-DF2 put the 7 from the gas 0.56 eV (77%) too low, the 5 splittings on the surface 0.29 eV (31%) too low and the 3 recombinations 0.28 eV (22%) too high. In rev-vdW-DF2, 29 differences between them of over 0.2 eV (0.87 on average) were 58% off, and 86% had the right sign. So rev-vdW-DF2 missed our pass mark (0.2 eV and 25%, with differences under 50% off and 85% right in sign). RPBE met it. Trends between faces are barely tested. No measured case had a halogen, a precursor or a large ligand, or was on Mo or a silicide.", "Against 9 binding energies of H, O and small molecules on Ru, Rh and Ir, derived from measurements, the mean absolute error was 0.33 eV (29% of the mean size) in rev-vdW-DF2, 0.49 (43%) in r²SCAN+rVV10, 0.33 (29%) in optB88-vdW and 0.29 (25%) in RPBE. In rev-vdW-DF2, all of them were too strong. RPBE's error is mostly that of NH₃ and two alkanes, which it binds too weakly or not at all. In rev-vdW-DF2, 7 differences between them of over 0.2 eV (0.61 on average) were 25% off, and 100% had the right sign. So rev-vdW-DF2 missed our pass mark (0.2 eV and 25%, with differences under 50% off and 85% right in sign). Trends between faces are barely tested. No measured case had a halogen, a precursor or a large ligand, or was on Mo or a compound."], "this_network": {"fragments": 54, "steps": {"with a saddle": 82, "with no saddle on their lowest proposed path": 1, "with an estimated top": 3, "dropped, since a fragment of theirs falls apart by itself": 1}, "layers": 12}, "how_steps_are_given": "Each functional's list is the reaction energy and the barrier (electronic, in eV), and log10 of the rate constant per second at 200, 300 and 400 °C. All are for the bare face, and count from reactants that lie apart, so crowding changes them. A rate is the constant times each reactant's coverage, and a landing's is for one site at its dose's pressure. The bonds and the prefactor are rev-vdW-DF2's, and the prefactor goes with the electronic barrier at 300 °C. The lists of fastest steps rank only scissions, chosen transfers and desorption, and not additions or most other reverse steps, which may be faster.", "cycle": {"simulation": "rev-vdW-DF2's at 400 °C", "outcome": "no growth of TiSi2, with solid TiC favoured", "route": "A closed route for one unit of film, which doesn't run at any useful rate. It's pieced together from the commonest steps in any of that simulation's cycles, with a preference for taking up a co-reactant and for ordinary by-products.", "net": {"reaction": "Ti(CH3)Cl3(g) + 2 SiCl4(g) + 5 H2(g) → TiSi2(s) + 1/2 C2H4(g) + 11 HCl(g)", "electronic energy, and free energy at 200, 300 and 400 °C with each gas at 1 bar, in eV": {"rev-vdW-DF2": [8.34, 5.84, 5.33, 4.83], "r²SCAN+rVV10": [9.07, 6.58, 6.07, 5.56], "optB88-vdW": [9.15, 6.66, 6.15, 5.64], "RPBE": [7.97, 5.47, 4.96, 4.45]}, "agreement": "The functionals agree on the sign at 300 °C, where they differ by up to 1.19 eV, or 21% of its mean size.", "by_other_methods": {"about": "Enthalpy at 298 K, partly from measurement. The gases and the solid's free atoms are in each method, in Gaussians, with rev-vdW-DF2's vibrations. The atoms condense by their elements' measured enthalpies of sublimation (CRC Handbook, 2000), and a compound forms from its elements in rev-vdW-DF2. It has no spin–orbit coupling, whose lowering of a heavy atom would put deposition further downhill. No rate or simulation uses it. Against the tabulated enthalpies of 12 reductions of gaseous halides and oxides by H₂, the mean absolute error was 0.46 eV (20% of the mean size) in ωB97M-V, 0.55 (23%) in ωB97M(2) and 0.35 (15%) in CCSD(T). So ωB97M-V missed our pass mark (0.5 eV and 15%). On the 26 reactions by which the slabs' methods were checked, the mean absolute error was 0.72 eV (21% of the mean size) in ωB97M-V, 0.85 (25%) in ωB97M(2) and 0.32 (9.4%) in CCSD(T). On the 3 that burn ligands, the mean absolute error was 1.68 eV (2.7% of the mean size) in ωB97M-V, 1.68 (2.7%) in ωB97M(2) and 0.32 (2.1%) in CCSD(T) (on the 1 that gave a value). No scored case had Rh or Ir.", "enthalpy_at_25_°C_eV": {"CCSD(T)": 7.66, "ωB97M-V": 7.6, "ωB97M(2)": 7.69}}}, "doses": [{"dose": "Ti(CH3)Cl3", "sum": "2/3 TiSi2(s) + Ti(CH3)Cl3(g) → 1/3 Ti5Si4(s) + 3 HCl(g) + 1/2 C2*", "steps": [{"step": "Ti(CH3)Cl3(g) → Ti(CH3)Cl3*", "rev-vdW-DF2": [-0.45, 0.0, 3.8, 3.8, 3.7], "r²SCAN+rVV10": [-0.47, 0.0, 3.8, 3.8, 3.7], "optB88-vdW": [-0.57, 0.0, 3.8, 3.8, 3.7], "RPBE": [0.28, 0.28, -3.0, -2.2, -1.6]}, {"step": "Ti(CH3)Cl3* → Ti(CH3)Cl2* + Cl*", "note": "Its top is the highest of several saddles.", "rev-vdW-DF2": [-1.47, 0.13, 10.9, 11.1, 11.3], "r²SCAN+rVV10": [-1.61, 0.14, 10.8, 11.0, 11.2], "optB88-vdW": [-1.28, 0.14, 10.8, 11.0, 11.2], "RPBE": [-0.46, 0.36, 8.4, 9.1, 9.5], "bonds_at_the_saddle": "Ti–Cl 2.25 Å", "log10_prefactor": 12.2}, {"step": "Ti(CH3)Cl2* → TiCl2* + CH3*", "rev-vdW-DF2": [-0.71, 0.25, 10.7, 11.1, 11.4], "r²SCAN+rVV10": [-0.74, 0.27, 10.4, 10.9, 11.2], "optB88-vdW": [-0.63, 0.23, 10.8, 11.2, 11.5], "RPBE": [-0.91, 0.0, 13.0, 13.1, 13.1], "bonds_at_the_saddle": "Ti–C 3.02 Å", "log10_prefactor": 13.3}, {"step": "TiCl2* → TiCl* + Cl*", "rev-vdW-DF2": [-0.32, 0.29, 9.6, 10.2, 10.5], "r²SCAN+rVV10": [-0.4, 0.14, 11.2, 11.5, 11.7], "optB88-vdW": [-0.3, 0.27, 9.9, 10.4, 10.7], "RPBE": [-0.35, 0.02, 12.5, 12.6, 12.6], "bonds_at_the_saddle": "Ti–Cl 3.16 Å", "log10_prefactor": 12.7}, {"step": "TiCl* → Ti* + Cl*", "rev-vdW-DF2": [0.67, 1.21, -0.9, 1.4, 2.9], "r²SCAN+rVV10": [0.66, 1.35, -2.4, 0.1, 1.9], "optB88-vdW": [0.74, 1.2, -0.8, 1.4, 3.0], "RPBE": [0.89, 1.53, -4.3, -1.5, 0.5], "bonds_at_the_saddle": "Ti–Cl 2.95 Å", "log10_prefactor": 12.0}, {"step": "CH3* → CH2* + H*", "rev-vdW-DF2": [0.42, 0.92, 4.4, 5.9, 6.9], "r²SCAN+rVV10": [0.42, 1.0, 3.5, 5.1, 6.3], "optB88-vdW": [0.41, 0.94, 4.1, 5.7, 6.7], "RPBE": [0.51, 1.01, 3.4, 5.1, 6.2], "bonds_at_the_saddle": "C–H 1.79 Å", "log10_prefactor": 13.9}, {"step": "CH2* → CH* + H*", "rev-vdW-DF2": [-0.33, 0.75, 6.2, 7.3, 8.2], "r²SCAN+rVV10": [-0.45, 0.84, 5.2, 6.6, 7.5], "optB88-vdW": [-0.29, 0.82, 5.4, 6.8, 7.7], "RPBE": [-0.23, 0.87, 4.9, 6.3, 7.3], "bonds_at_the_saddle": "C–H 1.64 Å", "log10_prefactor": 14.0}, {"step": "Ti* → Ti(s)", "reaction_energy_eV": {"rev-vdW-DF2": 0.47, "r²SCAN+rVV10": 0.6, "optB88-vdW": 0.43, "RPBE": 0.49}}, {"step": "Cl* + H* → HCl*", "times": "3", "rev-vdW-DF2": [1.66, 1.71, -4.5, -1.3, 0.9], "r²SCAN+rVV10": [1.87, 1.92, -6.7, -3.1, -0.7], "optB88-vdW": [1.63, 1.7, -4.3, -1.2, 1.0], "RPBE": [1.31, 1.49, -2.0, 0.7, 2.6], "bonds_at_the_saddle": "Cl–H 1.43 Å", "log10_prefactor": 13.7}, {"step": "HCl* → HCl(g)", "times": "3", "rev-vdW-DF2": [0.25, 0.25, 11.9, 12.2, 12.4], "r²SCAN+rVV10": [0.24, 0.24, 11.9, 12.2, 12.4], "optB88-vdW": [0.28, 0.28, 11.5, 11.9, 12.2], "RPBE": [0.01, 0.01, 13.0, 13.1, 13.1], "log10_prefactor": 14.4}, {"step": "5/6 TiSi2(s) → 1/6 Ti5Si4(s) + Si*", "times": "4/5", "reaction_energy_eV": {"rev-vdW-DF2": 0.17, "r²SCAN+rVV10": 0.1, "optB88-vdW": 0.05, "RPBE": 0.15}}, {"step": "5/4 Ti(s) + Si* → 1/4 Ti5Si4(s)", "times": "4/5", "reaction_energy_eV": {"rev-vdW-DF2": -1.78, "r²SCAN+rVV10": -1.89, "optB88-vdW": -1.71, "RPBE": -1.73}}, {"step": "CHC* → C2* + H*", "rev-vdW-DF2": [0.37, 1.25, 1.1, 3.2, 4.7], "r²SCAN+rVV10": [0.26, 1.29, 0.8, 2.9, 4.5], "optB88-vdW": [0.4, 1.29, 0.8, 2.9, 4.5], "RPBE": [0.35, 1.34, 0.1, 2.4, 4.0], "bonds_at_the_saddle": "C–H 1.50 Å", "log10_prefactor": 14.2}, {"step": "C2* → 2 C*", "times": "1/2", "rev-vdW-DF2": [-0.84, 0.88, 4.4, 6.0, 7.1], "r²SCAN+rVV10": [-0.97, 0.98, 3.3, 5.1, 6.4], "optB88-vdW": [-0.97, 0.83, 4.9, 6.4, 7.5], "RPBE": [-0.67, 1.02, 2.9, 4.7, 6.0], "bonds_at_the_saddle": "C–C 1.94 Å", "log10_prefactor": 13.7}, {"step": "CH* + C* → CHC*", "rev-vdW-DF2": [0.67, 1.46, -2.6, 0.1, 2.0], "r²SCAN+rVV10": [0.9, 1.62, -4.4, -1.4, 0.7], "optB88-vdW": [0.71, 1.52, -3.3, -0.5, 1.5], "RPBE": [0.62, 1.4, -2.0, 0.6, 2.4], "bonds_at_the_saddle": "C–C 1.98 Å", "log10_prefactor": 12.9}]}, {"dose": "SiCl4", "sum": "29/15 Ti5Si4(s) + 2 SiCl4(g) → 5/3 TiSi2(s) + 8 TiCl* + 32/5 Si*", "steps": [{"step": "SiCl4(g) → SiCl4*", "times": "2", "rev-vdW-DF2": [-0.35, 0.0, 4.8, 4.8, 4.6], "r²SCAN+rVV10": [-0.36, 0.0, 4.8, 4.8, 4.6], "optB88-vdW": [-0.46, 0.0, 4.8, 4.8, 4.7], "RPBE": [0.19, 0.19, -0.5, 0.0, 0.5]}, {"step": "SiCl4* → SiCl3* + Cl*", "times": "2", "note": "Its top is the highest of several saddles.", "rev-vdW-DF2": [-1.21, 0.52, 6.8, 7.8, 8.4], "r²SCAN+rVV10": [-1.3, 0.63, 5.7, 6.8, 7.6], "optB88-vdW": [-1.15, 0.56, 6.4, 7.5, 8.2], "RPBE": [-0.62, 0.99, 1.8, 3.6, 4.9], "bonds_at_the_saddle": "Cl–Si 2.14 Å", "log10_prefactor": 12.4}, {"step": "SiCl3* → SiCl2* + Cl*", "times": "2", "rev-vdW-DF2": [-0.6, 0.35, 8.8, 9.5, 9.9], "r²SCAN+rVV10": [-0.65, 0.55, 6.8, 7.8, 8.5], "optB88-vdW": [-0.5, 0.42, 8.1, 8.8, 9.4], "RPBE": [-0.47, 0.42, 8.1, 8.9, 9.4], "bonds_at_the_saddle": "Cl–Si 2.39 Å", "log10_prefactor": 12.6}, {"step": "SiCl2* → SiCl* + Cl*", "times": "2", "rev-vdW-DF2": [-0.72, 0.4, 8.2, 9.0, 9.5], "r²SCAN+rVV10": [-0.73, 0.6, 6.2, 7.3, 8.0], "optB88-vdW": [-0.6, 0.45, 7.7, 8.5, 9.1], "RPBE": [-0.56, 0.66, 5.4, 6.7, 7.5], "bonds_at_the_saddle": "Si–Cl 2.38 Å", "log10_prefactor": 12.5}, {"step": "1/4 Ti5Si4(s) → 5/4 Ti(s) + Si*", "times": "32/5", "reaction_energy_eV": {"rev-vdW-DF2": 1.78, "r²SCAN+rVV10": 1.89, "optB88-vdW": 1.71, "RPBE": 1.73}}, {"step": "SiCl* → Cl* + Si*", "times": "2", "rev-vdW-DF2": [-0.18, 0.71, 5.0, 6.3, 7.2], "r²SCAN+rVV10": [-0.22, 0.82, 3.9, 5.4, 6.4], "optB88-vdW": [-0.23, 0.74, 4.7, 6.0, 7.0], "RPBE": [0.05, 0.78, 4.3, 5.7, 6.7], "bonds_at_the_saddle": "Si–Cl 2.57 Å", "log10_prefactor": 12.6}, {"step": "1/6 Ti5Si4(s) + Si* → 5/6 TiSi2(s)", "times": "2", "reaction_energy_eV": {"rev-vdW-DF2": -0.17, "r²SCAN+rVV10": -0.1, "optB88-vdW": -0.05, "RPBE": -0.15}}, {"step": "Ti(s) → Ti*", "times": "8", "reaction_energy_eV": {"rev-vdW-DF2": -0.47, "r²SCAN+rVV10": -0.6, "optB88-vdW": -0.43, "RPBE": -0.49}}, {"step": "Ti* + Cl* → TiCl*", "times": "8", "rev-vdW-DF2": [-0.67, 0.54, 7.0, 8.0, 8.7], "r²SCAN+rVV10": [-0.66, 0.69, 5.4, 6.7, 7.6], "optB88-vdW": [-0.74, 0.46, 7.9, 8.7, 9.3], "RPBE": [-0.89, 0.64, 5.9, 7.1, 7.9], "bonds_at_the_saddle": "Ti–Cl 2.95 Å", "log10_prefactor": 12.8}]}, {"dose": "H2", "sum": "8 TiCl* + 5 H2(g) + 1/2 C2* + 32/5 Si* → 8/5 Ti5Si4(s) + 1/2 C2H4(g) + 8 HCl(g)", "steps": [{"step": "H2(g) → H2*", "times": "5", "rev-vdW-DF2": [-0.05, 0.0, 5.8, 5.7, 5.7], "r²SCAN+rVV10": [-0.04, 0.0, 5.8, 5.7, 5.7], "optB88-vdW": [-0.06, 0.0, 5.8, 5.7, 5.7], "RPBE": [0.01, 0.01, 5.8, 5.7, 5.7]}, {"step": "TiCl* → Ti* + Cl*", "times": "8", "values": "as above"}, {"step": "H2* → 2 H*", "times": "5", "note": "Its top is the highest of several saddles.", "rev-vdW-DF2": [-0.77, 0.18, 8.2, 8.5, 8.7], "r²SCAN+rVV10": [-0.99, 0.16, 8.4, 8.7, 8.9], "optB88-vdW": [-0.72, 0.2, 8.0, 8.4, 8.6], "RPBE": [-0.57, 0.27, 7.2, 7.7, 8.1], "bonds_at_the_saddle": "H–H 0.77 Å", "log10_prefactor": 10.1}, {"step": "C2* + H* → CHC*", "times": "1/2", "rev-vdW-DF2": [-0.37, 0.89, 4.1, 5.8, 6.9], "r²SCAN+rVV10": [-0.26, 1.03, 2.7, 4.5, 5.9], "optB88-vdW": [-0.4, 0.88, 4.2, 5.8, 6.9], "RPBE": [-0.35, 0.99, 3.0, 4.9, 6.1], "bonds_at_the_saddle": "C–H 1.50 Å", "log10_prefactor": 13.6}, {"step": "CHC* + H* → C2H2*", "times": "1/2", "rev-vdW-DF2": [-0.1, 0.41, 8.8, 9.5, 10.0], "r²SCAN+rVV10": [-0.15, 0.45, 8.3, 9.1, 9.7], "optB88-vdW": [-0.12, 0.44, 8.4, 9.2, 9.7], "RPBE": [-0.25, 0.41, 8.7, 9.5, 10.0], "bonds_at_the_saddle": "C–H 1.56 Å", "log10_prefactor": 13.1}, {"step": "C2H2* + H* → CH2CH*", "times": "1/2", "rev-vdW-DF2": [-0.15, 0.59, 7.4, 8.4, 9.1], "r²SCAN+rVV10": [-0.08, 0.7, 6.2, 7.4, 8.3], "optB88-vdW": [-0.19, 0.65, 6.8, 7.9, 8.7], "RPBE": [-0.23, 0.67, 6.5, 7.7, 8.5], "bonds_at_the_saddle": "C–H 1.62 Å", "log10_prefactor": 13.6}, {"step": "CH2CH* + H* → C2H4*", "times": "1/2", "rev-vdW-DF2": [0.06, 0.88, 4.0, 5.6, 6.6], "r²SCAN+rVV10": [0.03, 0.93, 3.5, 5.1, 6.2], "optB88-vdW": [0.07, 0.98, 3.0, 4.7, 5.9], "RPBE": [-0.07, 0.98, 3.0, 4.7, 5.9], "bonds_at_the_saddle": "C–H 1.60 Å", "log10_prefactor": 13.3}, {"step": "C2H4* → C2H4(g)", "times": "1/2", "rev-vdW-DF2": [1.18, 1.18, 4.8, 6.9, 8.3], "r²SCAN+rVV10": [1.41, 1.41, 2.4, 4.9, 6.6], "optB88-vdW": [1.13, 1.13, 5.4, 7.4, 8.7], "RPBE": [0.52, 0.52, 11.9, 12.7, 13.1], "log10_prefactor": 17.3}, {"step": "Cl* + H* → HCl*", "times": "8", "values": "as above"}, {"step": "HCl* → HCl(g)", "times": "8", "values": "as above"}, {"step": "Ti* → Ti(s)", "times": "8", "values": "as above"}, {"step": "5/4 Ti(s) + Si* → 1/4 Ti5Si4(s)", "times": "32/5", "values": "as above"}]}]}, "competing_reactions": {"fastest_steps_of_each_reactant_and_ligand": {"Ti(CH3)Cl3*": [{"step": "Ti(CH3)Cl3* → Ti(CH3)Cl3(g)", "rev-vdW-DF2": [0.45, 0.45, 12.1, 12.7, 13.1], "r²SCAN+rVV10": [0.47, 0.47, 11.8, 12.4, 12.9], "optB88-vdW": [0.57, 0.57, 10.7, 11.6, 12.1], "RPBE": [-0.28, 0.0, 13.0, 13.1, 13.1], "log10_prefactor": 16.6}, {"step": "Ti(CH3)Cl3* → Ti(CH3)Cl2* + Cl*", "values": "as above"}, {"step": "Ti(CH3)Cl3* + SiCl3* → Ti(CH3)Cl2* + SiCl4*", "note": "Its top isn't a converged saddle, but is held where a learned potential's was. In DFT further bonds parted beyond its top.", "rev-vdW-DF2": [-0.26, 0.21, 9.7, 10.1, 10.4], "r²SCAN+rVV10": [-0.31, 0.25, 9.4, 9.8, 10.1], "optB88-vdW": [-0.13, 0.2, 9.9, 10.2, 10.5], "RPBE": [0.15, 0.47, 7.0, 7.8, 8.4], "log10_prefactor": 12.0}], "SiCl4*": [{"step": "SiCl4* → SiCl4(g)", "rev-vdW-DF2": [0.35, 0.35, 12.5, 13.0, 13.1], "r²SCAN+rVV10": [0.36, 0.36, 12.5, 12.9, 13.1], "optB88-vdW": [0.46, 0.46, 11.4, 12.1, 12.5], "RPBE": [-0.19, 0.0, 13.0, 13.1, 13.1], "log10_prefactor": 16.1}, {"step": "SiCl4* → SiCl3* + Cl*", "values": "as above"}], "H2*": [{"step": "H2* → H2(g)", "rev-vdW-DF2": [0.05, 0.05, 11.1, 11.0, 11.0], "r²SCAN+rVV10": [0.04, 0.04, 11.2, 11.1, 11.0], "optB88-vdW": [0.06, 0.06, 11.0, 10.9, 10.9], "RPBE": [-0.01, 0.0, 11.7, 11.5, 11.4], "log10_prefactor": 11.5}, {"step": "H2* → 2 H*", "values": "as above"}, {"step": "H2* + Cl* → HCl* + H*", "rev-vdW-DF2": [0.89, 1.4, -4.9, -2.3, -0.6], "r²SCAN+rVV10": [0.87, 1.47, -5.5, -2.9, -1.0], "optB88-vdW": [0.91, 1.44, -5.2, -2.6, -0.8], "RPBE": [0.74, 1.49, -5.7, -3.0, -1.2], "bonds_at_the_saddle": "H–H 0.86 Å, H–Cl 1.77 Å", "log10_prefactor": 10.0}], "CH3*": [{"step": "CH3* → CH2* + H*", "values": "as above"}, {"step": "CH3* → CH3(g)", "rev-vdW-DF2": [2.7, 2.7, -11.0, -6.2, -2.9], "r²SCAN+rVV10": [2.68, 2.68, -10.7, -6.0, -2.7], "optB88-vdW": [2.64, 2.64, -10.3, -5.7, -2.4], "RPBE": [2.16, 2.16, -5.2, -1.4, 1.2], "log10_prefactor": 17.6}]}, "the_precursor_alone": {"about": "One dose and purge of the precursor on the clean face at 400 °C, in rev-vdW-DF2's simulation.", "gases_given_off_less_taken_up_per_nm2": {"H2(g)": 6.2, "Ti(CH3)Cl3(g)": -4.1, "TiCl4(g)": 3.0, "TiCl3(g)": 0.13, "SiCl2(g)": 0.0065, "HCl(g)": 0.0057}, "left_on_each_nm2": {"Si*": 3.8, "C*": 3.5, "C2*": 0.3}, "one_of_its_routes": "1/4 TiSi2(s) + Ti(CH3)Cl3(g) → 1/2 TiSi(s) + 3/4 TiCl4(g) + 3/2 H2(g) + C*", "steps": [{"step": "Ti(CH3)Cl3(g) → Ti(CH3)Cl3*", "values": "as above"}, {"step": "Ti(CH3)Cl3* → Ti(CH3)Cl2* + Cl*", "values": "as above"}, {"step": "Ti(CH3)Cl2* → TiCl2* + CH3*", "values": "as above"}, {"step": "TiCl2* → TiCl* + Cl*", "times": "1/4", "values": "as above"}, {"step": "TiCl* → Ti* + Cl*", "times": "1/4", "values": "as above"}, {"step": "TiCl2* + Cl* → TiCl3*", "times": "3/4", "rev-vdW-DF2": [0.18, 0.63, 5.9, 7.1, 7.9], "r²SCAN+rVV10": [0.18, 0.71, 5.0, 6.3, 7.3], "optB88-vdW": [0.02, 0.45, 7.8, 8.6, 9.2], "RPBE": [0.4, 0.49, 7.4, 8.3, 9.0], "bonds_at_the_saddle": "Ti–Cl 3.35 Å", "log10_prefactor": 12.6}, {"step": "TiCl3* + Cl* → TiCl4*", "times": "3/4", "rev-vdW-DF2": [1.39, 1.39, -0.5, 2.0, 3.7], "r²SCAN+rVV10": [1.55, 1.55, -1.8, 0.9, 2.8], "optB88-vdW": [1.29, 1.31, -0.1, 2.3, 4.0], "RPBE": [0.34, 0.88, 4.5, 6.1, 7.2], "bonds_at_the_saddle": "Ti–Cl 2.37 Å", "log10_prefactor": 14.3}, {"step": "TiCl4* → TiCl4(g)", "times": "3/4", "rev-vdW-DF2": [0.44, 0.44, 11.6, 12.2, 12.6], "r²SCAN+rVV10": [0.45, 0.45, 11.5, 12.1, 12.5], "optB88-vdW": [0.56, 0.56, 10.3, 11.2, 11.7], "RPBE": [-0.24, 0.0, 13.0, 13.1, 13.1], "log10_prefactor": 16.1}, {"step": "CH3* → CH2* + H*", "values": "as above"}, {"step": "CH2* → CH* + H*", "values": "as above"}, {"step": "CH* → C* + H*", "rev-vdW-DF2": [0.19, 1.5, -1.5, 1.1, 2.9], "r²SCAN+rVV10": [0.19, 1.67, -3.3, -0.5, 1.6], "optB88-vdW": [0.15, 1.51, -1.6, 1.0, 2.8], "RPBE": [0.3, 1.57, -2.3, 0.4, 2.3], "bonds_at_the_saddle": "C–H 1.61 Å", "log10_prefactor": 14.2}, {"step": "2 H* → H2*", "times": "3/2", "note": "Its top is the highest of several saddles.", "rev-vdW-DF2": [0.77, 0.95, 3.6, 5.5, 6.8], "r²SCAN+rVV10": [0.99, 1.16, 1.5, 3.7, 5.3], "optB88-vdW": [0.72, 0.92, 4.0, 5.9, 7.1], "RPBE": [0.57, 0.84, 4.9, 6.5, 7.7], "bonds_at_the_saddle": "H–H 0.77 Å", "log10_prefactor": 13.9}, {"step": "H2* → H2(g)", "times": "3/2", "values": "as above"}, {"step": "Ti* → Ti(s)", "times": "1/4", "values": "as above"}, {"step": "TiSi2(s) → TiSi(s) + Si*", "times": "1/2", "reaction_energy_eV": {"rev-vdW-DF2": 0.1, "r²SCAN+rVV10": 0.0, "optB88-vdW": -0.03, "RPBE": 0.07}}, {"step": "1/2 Ti(s) + Si* → 1/2 TiSi2(s)", "times": "1/2", "reaction_energy_eV": {"rev-vdW-DF2": -0.81, "r²SCAN+rVV10": -0.82, "optB88-vdW": -0.71, "RPBE": -0.78}}]}, "by_thermodynamics": {"about": "Each reactant's most favourable overall reaction by itself or with the film, whatever its rate, among the calculated solids and this network's gases, by rev-vdW-DF2's free energy at 300 °C.", "Ti(CH3)Cl3": {"reaction": "1/4 TiSi2(s) + Ti(CH3)Cl3(g) → 1/2 SiC(s) + 1/2 TiC(s) + 3/4 TiCl4(g) + 3/2 H2(g)", "electronic energy, and free energy at 200, 300 and 400 °C with each gas at 1 bar, in eV": {"rev-vdW-DF2": [-0.47, -1.2, -1.3, -1.4], "r²SCAN+rVV10": [-0.39, -1.12, -1.22, -1.32], "optB88-vdW": [-0.52, -1.25, -1.35, -1.45], "RPBE": [0.02, -0.71, -0.81, -0.91]}, "agreement": "The functionals agree on the sign at 300 °C, where they differ by up to 0.54 eV, or 46% of its mean size."}, "SiCl4": {"reaction": "TiSi2(s) + SiCl4(g) → 3 Si(s) + TiCl4(g)", "electronic energy, and free energy at 200, 300 and 400 °C with each gas at 1 bar, in eV": {"rev-vdW-DF2": [-0.27, -0.35, -0.36, -0.38], "r²SCAN+rVV10": [-0.23, -0.3, -0.32, -0.34], "optB88-vdW": [-0.7, -0.78, -0.79, -0.81], "RPBE": [-0.36, -0.43, -0.45, -0.47]}, "agreement": "The functionals agree on the sign at 300 °C, where they differ by up to 0.47 eV, or 98% of its mean size."}, "H2": "none"}, "decomposition_in_the_gas": {"method": "Single points in Gaussian bases in our DFT code, on PBE0-D3(BJ) structures, for the single steps that a search with the learned potential OrbMol-v2 found likeliest. Saddles have transition-state theory's rates, and bonds that break without one a ceiling, from rejoining at every collision. The rates are for 10 Pa of the vapour in 100 Pa of N2, and are forward ones alone, so less is lost where the products rejoin. Surfaces, chains and routes of several steps aren't counted, and can be far faster. Against 5 measured rates of silanes' and aluminium alkyls' eliminations at high pressure, the rates were off by a mean factor of 18.1 in ωB97M-V, 19.8 in PBE0-D3(BJ) and 86.0 in r²SCAN-D4. As free-energy barriers, in ωB97M-V, 8 differences between them of over 0.2 eV (0.68 on average) were 29% off, and 100% had the right sign. So ωB97M-V missed our pass mark (tenfold, with differences under 50% off and 85% right in sign). No transition metal's rate was checked, nor the slowing at low pressure. These rates aren't in the simulation.", "Ti(CH3)Cl3": {"fastest_at_400_°C": "Ti(CH3)Cl3 → TiCl3 + CH3", "log10 of a ceiling on the calculated channels' forward rate per second at 200, 300 and 400 °C": {"ωB97M-V": [-5.4, -1.9, 0.3], "PBE0-D3(BJ)": [-5.9, -2.3, 0.0], "r²SCAN-D4": [-7.2, -3.2, -0.7], "ωB97M(2)": [-7.0, -3.1, -0.6], "CCSD(T)": [-7.2, -3.2, -0.7]}}, "SiCl4": {"fastest_at_400_°C": "SiCl4 → SiCl3 + Cl", "log10 of a ceiling on the calculated channels' forward rate per second at 200, 300 and 400 °C": {"ωB97M-V": [-33.7, -25.2, -19.3], "PBE0-D3(BJ)": [-31.8, -23.6, -18.0], "r²SCAN-D4": [-31.6, -23.5, -17.9], "ωB97M(2)": [-33.3, -24.9, -19.1], "CCSD(T)": [-32.7, -24.4, -18.6]}}, "H2": {"fastest_at_400_°C": "H2 → 2 H", "log10 of a ceiling on the calculated channels' forward rate per second at 200, 300 and 400 °C": {"ωB97M-V": [-39.8, -31.6, -25.8], "PBE0-D3(BJ)": [-38.0, -30.1, -24.5], "r²SCAN-D4": [-39.4, -31.3, -25.6], "ωB97M(2)": [-39.8, -31.6, -25.8], "CCSD(T)": [-40.2, -31.9, -26.1]}}}}, "simulated_growth": {"about": "Simulated every 25 °C. Growth is the metal's atoms a nm² in the last cycle, and counts from 0.15. It's unlimited, as in chemical vapour deposition, if it's over 30 or if a dose of the precursor by itself still deposits over a quarter as much after 200 to 1,900 s of it, on the shared steps, which lack any traps or routes that this cycle's add. That deposit may then still be changing, by tenfold or more. What one reactant deposits otherwise is named at about that share, and etching is a net loss of the metal. Such rates assume an endless supply of gas. Self-limited growth needn't be saturated, since the cycle may clear the residues that stop a reactant by itself. A window is where growth is self-limited, the metal's share of the deposit is within 9 at.% of the film's, the precursor doesn't go on depositing with its residues, and no foreign solid is named. One is named only if it's favoured at the end of every dose (in unlimited growth, of the precursor's), among the elements and the incomplete set of compounds, nearly all binary, that were calculated. The face also has to hold over one atom a nm² of each of its foreign elements, even if only in whole ligands, so a solid may be favoured within a window too. Of several, the one that gains most for each of its atoms is named, though another may be more stable. Here the precursor by itself gets up to 2,900 s, which end in up to 600 doses of 2 s. All four functionals put every checked deposition from a halide, a carbonyl or RuO4 too far uphill, by about half of its enthalpy's mean size, so a lack of growth, or etching, may be false even where they agree.", "doubt": "The precursor's carbon has no sink in the model's main runs, so any that stays shuts the face, and limits the growth by assumption. A lack of deposition by the precursor alone, or a window's upper end, is therefore no sign that it's stable. In the other limit, if its carbon can also become graphite with no barrier, which may be too easy, the precursor alone first goes on depositing at 200 °C in rev-vdW-DF2. Only bare C atoms and chains become graphite, so any other fragments can jam the face, and delay that by over 100 K. In optB88-vdW the equations couldn't be integrated at some temperatures up to 400 °C, which count as giving no growth.", "rev-vdW-DF2": {"outcomes": {"50 to 650 °C": "no growth of TiSi2, with solid TiC favoured"}, "°C": [100, 150, 200, 250, 300, 350, 400], "Ti in a cycle": [0.0051, 0.037, 0.057, 0.069, 0.08, 0.097, 0.099], "Si in a cycle": [0, 0.035, 0.027, 0.047, 0.071, 0.091, 0.091], "Ti from the precursor alone, with no sink for its carbon": [0, 0, 0, 0, 0, 0, 0], "Ti from the precursor alone, if its residues can form solids, and its carbon graphite, with no barrier": [0, 0, 0.21, null, 1.2, 1.6, 1.6], "still_changing_in_the_last_cycle": "125 and 175 to 225 °C", "earlier_cycles_that_did_grow_where_the_last_doesn't,_if_ten_or_more": {"325 °C": 10, "350 °C": 10}, "C left in broken ligands by its first dose": [1.4, 1.8, 2.2, 2.9, 3.4, 3.8, 4.1], "at_400_°C_where_the_cycles_give_no_growth": {"left_on_each_nm2": {"Si*": 3.7, "C*": 3.7}, "most_limiting_step": "Ti(CH3)Cl3* → Ti(CH3)Cl2* + Cl*, in the dose and purge of Ti(CH3)Cl3. Its barrier on the bare face is 0.13 eV. Made ten times faster both ways, it raises the growth a few cycles later from 0.099 to 0.57, the most of 16 tried that pile up no residue. Over the last 20 of 200 more cycles the mean growth is 0.38 with that haste, and 0.099 without."}}, "r²SCAN+rVV10": {"outcomes": {"50 to 150 °C": "no growth of TiSi2, with solid SiC favoured", "175 to 650 °C": "no growth of TiSi2, with solid TiC favoured"}, "°C": [100, 150, 200, 250, 300, 350, 400], "Ti in a cycle": [0, 0.01, 0.045, 0.055, 0.054, 0.035, 0.014], "Si in a cycle": [0, 0, 0.041, 0.025, 0.034, 0.029, 0.013], "Ti from the precursor alone, with no sink for its carbon": [0, 0, 0, 0, 0, 0, 0], "Ti from the precursor alone, if its residues can form solids, and its carbon graphite, with no barrier": [0, 0, 0, 0.16, 0.6, 0.83, 1.1], "still_changing_in_the_last_cycle": "175 and 225 to 350 °C", "C left in broken ligands by its first dose": [1.3, 1.4, 1.7, 2.2, 2.7, 3.2, 3.7], "at_400_°C_where_the_cycles_give_no_growth": {"left_on_each_nm2": {"Si*": 3.7, "C*": 3.7}, "most_limiting_step": "Ti(CH3)Cl3* → Ti(CH3)Cl2* + Cl*, in the dose and purge of Ti(CH3)Cl3. Its barrier on the bare face is 0.14 eV. Made ten times faster both ways, it raises the growth a few cycles later from 0.014 to 0.23, the most of 21 tried that pile up no residue. Over the last 20 of 200 more cycles the mean growth is 0.047 with that haste, and 0.014 without."}}, "optB88-vdW": {"outcomes": {"50 to 100 °C": "no growth of TiSi2, with solid SiC favoured", "125 to 200 °C": "no growth of TiSi2, with solid TiC favoured", "225 °C": "the equations couldn't be integrated", "250 to 650 °C": "no growth of TiSi2, with solid TiC favoured"}, "°C": [100, 150, 200, 250, 300, 350, 400], "Ti in a cycle": [0.0065, 0.02, 0.04, 0.05, 0.064, 0.059, 0.033], "Si in a cycle": [0, 0.019, 0.035, 0.043, 0.054, 0.051, 0.031], "Ti from the precursor alone, with no sink for its carbon": [0, 0, 0, 0, 0, 0, 0], "Ti from the precursor alone, if its residues can form solids, and its carbon graphite, with no barrier": [0, 0, 0.28, 1.7, 7.5, 21, 19], "still_changing_in_the_last_cycle": "125 °C", "C left in broken ligands by its first dose": [2.7, 3.1, 3.3, 3.9, 4.1, 4.3, 4.5], "at_400_°C_where_the_cycles_give_no_growth": {"left_on_each_nm2": {"Si*": 3.7, "C*": 3.7}, "most_limiting_step": "Ti(CH3)Cl3* → Ti(CH3)Cl2* + Cl*, in the dose and purge of Ti(CH3)Cl3. Its barrier on the bare face is 0.14 eV. Made ten times faster both ways, it raises the growth a few cycles later from 0.033 to 0.11, the most of 16 tried that pile up no residue. Over the last 20 of 200 more cycles the mean growth is 0.11 with that haste, and 0.033 without."}}, "RPBE": {"outcomes": {"50 to 650 °C": "no growth of TiSi2"}, "°C": [100, 150, 200, 250, 300, 350, 400], "Ti in a cycle": [0, 0, 0, 0, 0, 0, 0], "Si in a cycle": [0, 0, 0, 0, 0, 0, 0], "Ti from the precursor alone, with no sink for its carbon": [0, 0, 0, 0, 0, 0, 0], "Ti from the precursor alone, if its residues can form solids, and its carbon graphite, with no barrier": [0, 0, 0, 0, 0, 0, 0], "C left in broken ligands by its first dose": [0, 0, 0, 0, 0, 0, 0], "at_400_°C_where_the_cycles_give_no_growth": {"left_on_each_nm2": {"Si*": 3.8}, "most_limiting_step": "Ti(CH3)Cl3* → Ti(CH3)Cl2* + Cl*, in the dose and purge of Ti(CH3)Cl3. Its barrier on the bare face is 0.36 eV. Made ten times faster both ways, it raises the growth a few cycles later from 0.00016 to 0.0013, the most of 7 tried that pile up no residue. Over the last 20 of 200 more cycles the mean growth is 0.0011 with that haste, and 0.00016 without."}}, "rev-vdW-DF2, if every adsorbate crowds every other": {"50 to 75 °C": "no growth of TiSi2, with solid SiC favoured", "100 °C": "no growth of TiSi2", "125 to 200 °C": "no growth of TiSi2, with solid TiC favoured", "225 to 300 °C": "no growth of TiSi2", "325 to 400 °C": "no growth of TiSi2; the precursor by itself deposits more if its residues can form TiC", "425 to 650 °C": "no growth of TiSi2, with solid TiC favoured; the precursor by itself deposits more if its residues can form TiC"}, "rev-vdW-DF2, if a metal atom can join or leave the film with one halogen, as at a kink": {"50 to 650 °C": "no growth of TiSi2, with solid TiC favoured"}}, "one_simulated_cycle": {"about": "Cycle 31 of rev-vdW-DF2's simulation at 400 °C, on each nm². Only the largest amounts are given.", "doses": [{"dose": "Ti(CH3)Cl3", "gases_given_off_less_taken_up": {"H2(g)": 1.7, "Ti(CH3)Cl3(g)": -1.1, "TiCl4(g)": 0.62, "TiCl3(g)": 0.32}, "left_after_its_purge": {"Si*": 3.7, "C*": 3.2, "C2*": 0.82}, "change_in_solids": {"TiSi(s)": -0.77, "Ti5Si4(s)": 0.2}}, {"dose": "SiCl4", "gases_given_off_less_taken_up": {"SiCl4(g)": -0.091, "TiCl3(g)": 0.064, "TiCl4(g)": 0.043}, "left_after_its_purge": {"Si*": 3.7, "C*": 3.2, "C2*": 0.82}, "change_in_solids": {"TiSi(s)": 0.83, "Ti5Si4(s)": -0.19}}, {"dose": "H2", "gases_given_off_less_taken_up": {"H2(g)": -1.0, "C2H4(g)": 0.44, "C2H2(g)": 0.13}, "left_after_its_purge": {"Si*": 3.7, "C*": 3.7}, "change_in_solids": {}}]}, "simulated_window_up_to_400_°C": {"rev-vdW-DF2": "none", "r²SCAN+rVV10": "none", "optB88-vdW": "none", "RPBE": "none", "agreement": "No functional has one.", "rev-vdW-DF2, if every adsorbate crowds every other": "none", "rev-vdW-DF2, if a metal atom can join or leave the film with one halogen, as at a kink": "none"}}